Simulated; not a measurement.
{"formula": "PbTiO3", "space_group": "C2/c", "property": "point defect", "of": {"defect": "Cl on O's site", "site": ["O", "8f", 0.1381, 0.2159, 0.8516]}, "method": {"name": "HSE06 supercell at one k-point, with the atoms held where r²SCAN left them after a search in PBEsol, and corrected for its size", "program": "VASP 6.6.1, with our DFT code for the band gap and the permittivities, and pydefect 0.10.1 for the correction"}, "notes": ["Only the nearest neighbours are listed, so longer bonds may be left out.", "The remaining notes are on the crystal's structure and ground state.", "In a wide-gap oxide of Ti, V, Nb, Ta, Mo or W, the gap in r²SCAN is typically 0 to 15% below the measured edge of absorption, by our tests."], "caution": "Some of these results are doubtful; see the notes after them.", "values": {"host_band_gap_eV": 3.85, "stable_charges": [1, 0, -1], "transition_levels": [{"charges": "+1/0", "above_valence_band_eV": 3.22, "below_conduction_band_eV": 0.63}, {"charges": "0/-1", "above_valence_band_eV": 3.72, "below_conduction_band_eV": 0.14}]}, "structure": {"cell": {"a": 10.282, "b": 11.968, "c": 5.163, "beta": 88.39}, "sites": [["Pb", "8f", 0.1973, 0.1523, 0.2499], ["Ti", "4e", 0, 0.4304, 0.25], ["Ti", "4e", 0, 0.6977, 0.25], ["O", "8f", 0.0962, 0.4388, 0.9158], ["O", "8f", 0.102, 0.323, 0.4198], ["O", "8f", 0.1381, 0.2159, 0.8516]], "relaxed_in": "r²SCAN", "starting_structure": "a calculated one from the Alexandria database"}, "ground_state": {"method": "r²SCAN", "program": "our DFT code", "energy_above_hull_meV_per_atom": 44, "magnetic_order": "none"}, "notes_on_the_results": {"notes": ["Charges from +1 to −1 were calculated, in a supercell of 60 atoms whose images lie 9.5 Å apart. There, at one mean-value k-point, away from Γ, VASP relaxed 13 defect structures with PBEsol, and then, with r²SCAN, the best at each charge that the defect held. A relaxation stops, often at its first step in the second functional, once it is predicted to gain under 4 meV more in the first or 8 meV in the second, and that gain is counted. One that runs out of steps may have up to 50 meV left. The size correction (after Kumagai and Oba) uses a static permittivity of 22 to 56 by axis. Of three sites it is on the one that is lowest at a charge of +1, by 0.88 and 0.97 eV in PBEsol. Its other charges were started only there, and on another site its levels may differ.", "VASP then ran HSE06 on four of the defect's structures and on the perfect cell, with the atoms held. Those are the states that were stable in r²SCAN or might become so, and the hybrid hasn't tested any other charge. The valence-band top is the perfect cell's highest level, moved by r²SCAN's step from its k-point to the true top, and the gap of 3.9 eV is HSE06's by our DFT code. These values leave out spin–orbit coupling, which narrows the ground state's gap by 0.09 eV.", "As the Fermi level rises through the gap, the defect's charge goes from +1 to 0, then −1. (+1/0) lies 3.22 eV above the valence-band top and 0.63 eV below the conduction-band bottom. (0/−1) lies 3.72 eV above the valence-band top and 0.14 eV below the conduction-band bottom.", "Counting from the valence-band top, the study from r²SCAN's energies, in the same gap, has (+1/0) at 3.10 eV; (0/−1) unsettled at 3.57 eV. That study's energy at a charge of 0 isn't plain r²SCAN's, whose self-interaction tends to spread a carrier. The trapped electron's energy is taken from its orbital, as calculated in the same structure without that carrier.", "At a charge of +1, it has 1 Ti at 2.52 Å, 1 Pb at 2.87 Å and 2 O at 3.01 to 3.07 Å, where O had 1 Ti at 1.84 Å, 1 Pb at 2.29 Å and 2 O at 2.61 to 3.06 Å, and lies 1.0 Å off the site. At a charge of 0, with one unpaired electron and 91% of the atoms' spin on two Ti, it has 1 Ti at 2.52 Å, 1 Pb at 2.84 Å and 2 O at 3.07 Å, where O had 1 Ti at 1.84 Å, 1 Pb at 2.29 Å and 2 O at 2.61 to 3.06 Å, and lies 1.0 Å off the site. At a charge of −1, it has 1 Ti at 2.58 Å, 1 O at 2.93 Å and 1 Pb at 3.03 Å, where O had 1 Ti at 1.84 Å, 1 Pb at 2.29 Å and 1 O at 3.06 Å, and lies 1.5 Å off the site.", "With self-interaction taken out, the study in r²SCAN traps an electron 0.75 eV from the conduction-band bottom, at a charge of 0. Methods can differ by half an eV or more on such a carrier, even on one structure.", "In the study in r²SCAN, the last electron at a charge of −1 is bound hardly more deeply, if at all, than one that traps itself in the perfect crystal, which gains 0.45 eV with its self-interaction avoided. So it may belong or pass to the host, and that charge may not be stable. In such a compound of Pb and Ti, HSE06's gap may be too wide as well as too narrow, and the levels' depths err with it.", "The remaining notes are on the crystal's structure and ground state.", "The crystal's relaxation moved far from the starting structure.", "The crystal lies 44 meV per atom above another structure of this formula, a measured one (COD 2107521) in space group P4mm."], "on_the_method": {"known_error": "Twenty donors' levels were 0.13 eV from measured ones on average, but the eight deeper than 0.1 eV were 0.3 off and the worst 1.2."}}, "run_times": {"this_property": ["Our DFT code, r²SCAN single point (20 atoms, 30 k-points): 6 s on 4 vCPUs (AMD EPYC).", "Our DFT code, HSE06 single point with band energies (20 atoms, 16 k-points, bands at 3 k-points): 80 s on 16 vCPUs (Intel Xeon).", "Our DFT code, r²SCAN single point with band energies (20 atoms, 54 k-points, bands at 4 k-points): 16 s on 4 vCPUs (Intel Xeon).", "Our DFT code, r²SCAN DFPT Γ-point phonons, permittivity and Born charges with their ground state (20 atoms, 30 k-points, further k-points of its own for the field's response): 29 s on 16 vCPUs (AMD EPYC).", "pydefect, finite-size charge corrections, 17 runs: 2 s each on 4 vCPUs, summing to 34 s.", "Its runs, timed or not, include those on the perfect crystal, and the semilocal search for the defect's structures."]}}